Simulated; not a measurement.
{"property": "XPS core-level shifts at a defect", "host": "diamond", "formula": "C", "space_group": "Fd-3m", "defect": "an interstitial H next to an interstitial H", "symbol": "H_i–H_i(0)", "charge": 0, "series": ["Core-level shifts of the host's atoms around an interstitial guest next to an interstitial H in diamond"], "method": "Every value is calculated by DFT, and not measured, in the plane-wave PAW program VASP 6.6.1. The cell has 216 sites, on a lattice from r²SCAN in our DFT code, with one mean-value k-point, a cutoff of 410 eV and the PAW files C and H. The start is the lowest state of this charge in an earlier search of many sites, shapes and spins, in r²SCAN and HSE06. Its relaxation is in the meta-GGA r²SCAN, as a closed shell. That state's bonds, charges and core levels are used to choose at most three atoms, within 5.5 Å of the defect. On that structure, r²SCAN, the screened hybrid HSE06 and the GGA PBEsol give each one's binding energy as the difference of two total energies (ΔSCF), without and with a whole core hole. Its electron leaves the cell, the valence electrons relax, and the atoms and the other core electrons are held. The hole has no spin, and there is no spin–orbit coupling. Such an energy holds a constant of the PAW file, so only its shift is given, from a reference in the same supercell. Our own code aligns each cell with the perfect one by its far atoms' core levels, and takes out the potential of a charged defect's images, as Kumagai and Oba's point charges (Phys. Rev. B 89, 195205) in the crystal's calculated static permittivity. The warm-ups start from neutral atoms' density, which in a charged cell draws a harmless warning from VASP's mixer (BRMIX).", "definitions": "A positive shift is to a higher binding energy. It's that between two peaks of one sample, with one Fermi level, in the limit of few defects. A defect that moves the Fermi level also moves all the peaks together, which isn't counted. A charged defect's own potential is counted, with no screening by free carriers or by a nearby defect of the other sign. The initial-state part is from the Kohn–Sham core level in the ground state, and the screening part is the rest, which is negative where the electrons screen the hole better than at the reference. The final state is the one that an SCF with a closed shell reached, and there are no satellites, widths or intensities. Few atoms lie beside a dilute defect, so a shift doesn't show that its peak could be seen. A small v is a vacancy.", "lab_check": "This method missed its lab check, whose mark was a mean miss of 25%. On 36 shifts of a host's atom with one or two known bonds changed, r²SCAN's mean miss was 0.63 eV, or 56% of the measured shifts' mean size (59% in HSE06 and 52% in PBEsol). Of the 34 that were measured at 0.3 eV or more, it gave 33 the right sign and 1 almost no shift, but it gave the smaller shift of Si–H in silicon the wrong sign. All are lines of O, C, Si, Ge or As, so no metal's line was checked, and none was measured at a lone defect in a bulk crystal. They are of the same bond at a surface, at an interface or in a film, where its strain, screening and charge differ. Our shift was too large in 13 of the 14 where our defect was charged (mostly O–H), and too small in 15 of the 22 where it was neutral. On 6 shifts between two forms of a guest, mostly in heavily doped or implanted samples, r²SCAN's mean miss was 2.55 eV (89%), with every sign right. Most of that miss is from two shifts in SiO₂ between forms of opposite charge, which it made about 2.5 times too large.", "known_error": "In our tests in r²SCAN, a cell about twice as large moved 35 shifts at 16 charged defects by a mean 0.02 eV (1.5% of their mean size) and at most 0.08, and 12 shifts at 6 neutral ones by a mean 0.04 eV (6%) and at most 0.15, at a deep defect in silicon. A cutoff of 600 eV with harder PAW files for the light elements moved 20 shifts by a mean 0.01 eV (0.7%). Like atoms' core levels in the perfect cells differ by up to 0.04 eV, and mostly by under 0.01, so a shift of under 0.1 eV means little. Searching 61 defects again, with three times the random moves, found a lower state at 7 of their 183 stable charges (4%).", "notes": ["H has no core level.", "With one k-point, atoms that should be alike beside a deep defect in silicon can differ in their places and shifts, and the most shifted of them is the one given. This host has shown the same error.", "In the lab check, r²SCAN gave this defect's C with 2 H at 1.01 to 1.34 Å and 3 C at 1.51 Å a 1s shift of -1.27 eV from the host's mean line."], "lines": [{"line": "C 1s", "atom": "C4", "which": "the C whose bonds the defect changes most, or one of several such, which is on or near a site of its own, 1.0 Å from the nearest part of the defect", "neighbours_in_r²SCAN": "1 H at 1.02 Å and 3 C at 1.50 Å", "against": "the line of C in the perfect crystal", "shift_eV": {"r²SCAN": -1.41, "HSE06": -1.48, "PBEsol": -1.41}, "agreement_between_methods": "The three methods agree on the sign. They span 0.07 eV, or 5% of their mean size.", "parts_in_r²SCAN_eV": {"initial_state": -1.5, "screening": 0.09}, "alignment_and_images_included_in_r²SCAN_eV": 0.03, "reference_sites_in_r²SCAN": [{"neighbours": "4 C at 1.54 Å"}]}], "structure_in_r²SCAN": {"shape": "One H lies between the sites, with 1 C at 1.02 Å. One H lies between the sites, with 1 C at 1.01 Å. Those two atoms are 2.35 Å apart. Of the host's other atoms, these have drawn apart: C–C from 1.54 to 2.36 Å.", "largest_force_eV_per_Å": 0.02, "triplet_above_the_closed_shell_at_this_structure_and_k_point_eV": 5.0, "nearest_and_most_shifted_atoms": {"columns": "atom, x, y and z (Å from the defect's middle), and initial-state shift (eV; C 1s) from its own site in the perfect crystal, or for one of the defect's own atoms from its reference", "rows": ["H1 -0.681 -0.678 -0.678 –", "H2 0.682 0.678 0.678 –", "C3 0.097 0.093 0.093 -1.36", "C4 -1.268 -1.269 -1.269 -1.50", "C5 1.630 1.627 -0.247 +0.11", "C6 1.630 -0.247 1.627 +0.11", "C7 -0.245 1.627 1.627 +0.11", "C8 0.729 0.727 -1.125 -0.08", "C9 0.729 -1.125 0.727 -0.08", "C10 -1.123 0.727 0.727 -0.08", "C11 2.498 0.679 0.679 +0.13", "C12 0.681 2.496 0.679 +0.13", "C13 0.681 0.679 2.496 +0.13", "C14 -2.046 -2.049 -0.253 -0.16", "C15 -2.047 -0.253 -2.049 -0.16", "C16 -0.251 -2.048 -2.048 -0.16", "C17 2.491 2.489 -1.116 -0.16", "C18 2.491 -1.116 2.489 -0.16", "C19 -1.113 2.488 2.488 -0.16"]}, "primitive_cell_Å": ["0.0000 1.7799 -1.7799", "-1.7799 -1.7799 0.0000", "0.0000 1.7799 1.7799"], "supercell_matrix": [[-3, 0, 3], [-3, 0, -3], [-3, -6, -3]], "nearest_image_Å": 10.7}, "run_times": ["r²SCAN relaxation in VASP, with core levels, a triplet's single point and Bader charges (218 atoms): 516 s on 16 vCPUs (AMD EPYC).", "r²SCAN relaxation of the perfect cell in VASP, with core levels and Bader charges (216 atoms): 156 s on 16 vCPUs (AMD EPYC).", "r²SCAN single point in VASP, and its Bader charges in critic2 (216 atoms): 141 s on 16 vCPUs (AMD EPYC).", "r²SCAN single points without a core hole and with each, in VASP, from a semilocal warm-up, 2 runs (216 to 218 atoms): 166 to 201 s each on 16 vCPUs (AMD EPYC, Intel Xeon).", "HSE06 single point without a core hole, in VASP, from a semilocal warm-up, 2 runs (216 to 218 atoms): 177 to 385 s each on 16 vCPUs (AMD EPYC, Intel Xeon).", "HSE06 single point with a core hole, in VASP, from a semilocal warm-up, 2 runs (216 to 218 atoms): 319 to 423 s each on 16 vCPUs (AMD EPYC).", "PBEsol single points without a core hole and with each, in VASP, from a semilocal warm-up, 2 runs (216 to 218 atoms): 131 to 156 s each on 16 vCPUs (AMD EPYC).", "PBEsol single point without a core hole, in VASP, from a semilocal warm-up (216 atoms): 80 s on 16 vCPUs (AMD EPYC)."]}